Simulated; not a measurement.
{"formula": "Hf3NiAl2N", "space_group": "Fd-3m", "property": "electric field gradients and quadrupole couplings", "method": {"name": "r²SCAN", "program": "our DFT code", "known_error": "In our tests on 74 crystals, 83 quadrupole couplings of various elements lay typically 10% from the measured ones, and within 25% four times in five, though small ones can be far off."}, "notes": ["The gradients are for atoms at rest. Vzz is the tensor's principal value of largest size. A coupling is the size of eQVzz/h, for the isotope's tabulated quadrupole moment Q (Stone, IAEA, INDC(NDS)-0833, 2021).", "Spin–orbit coupling is left out, which can move the gradients at and beside Hf. In our tests it moved some heavy elements' by next to nothing, and Bi's in Bi₂Se₃ by over half.", "The gradient at Ni is less sure than the known error says. In our repeats of gradients over 0.3 × 10²¹ V/m² that passed our other checks, our DFT code's and VASP's sizes differed by over a quarter at 17 of 48 sites of Ni and 12 of 44 of Ir, against 4% of all others."], "caution": "Some of these results are doubtful; see the notes after them.", "structure": {"origin_choice": 2, "cell": {"a": 11.874}, "sites": [["Hf", "48f", 0.4356, 0.125, 0.125], ["Ni", "16c", 0, 0, 0], ["Al", "32e", 0.2049, 0.2049, 0.2049], ["N", "16d", 0.5, 0.5, 0.5]], "relaxed_in": "r²SCAN", "starting_structure": "a guess, made by putting other elements into another crystal's structure, and relaxing or resizing it with learned potentials"}, "values": {"sites": {"Hf": {"Vzz_1e21_V_per_m2": -11.0, "asymmetry": 0.44, "isotope": "177Hf", "quadrupole_coupling_size_MHz": 893, "highest_NQR_line_MHz": 187}, "Ni": {"Vzz_1e21_V_per_m2": -2.62, "asymmetry": 0.0, "isotope": "61Ni", "quadrupole_coupling_size_MHz": 10.3, "highest_NQR_line_MHz": 5.14}, "Al": {"Vzz_1e21_V_per_m2": -0.22, "asymmetry": 0.0, "Vzz_axis": "along ⟨111⟩", "isotope": "27Al", "quadrupole_coupling_size_MHz": 0.783, "highest_NQR_line_MHz": 0.235}, "N": {"Vzz_1e21_V_per_m2": -0.98, "asymmetry": 0.0, "isotope": "14N", "quadrupole_coupling_size_MHz": 0.483, "highest_NQR_line_MHz": 0.362}}}, "ground_state": {"method": "r²SCAN", "program": "our DFT code", "energy_above_hull_meV_per_atom": 0, "magnetic_order": "none"}, "notes_on_the_results": {"notes": ["Among the atoms of Al, Vzz lies along 4 different directions.", "By Löwdin's projections, Al's p orbital along the axis of Vzz holds 0.84 electrons, and the two across it 0.89 each on average. These counts move charge from anions to cations, so they compare only between sites with like neighbours, and to about 0.03 electron. In our tests an imbalance of under 0.2 electron followed the gradient poorly.", "At Hf, Ni and N, a coarser mesh of k-points may change the gradient by up to a quarter, or by 0.04 × 10²¹ V/m² where it is small."]}, "run_times": {"this_property": ["Our DFT code, r²SCAN single point with electric field gradients (28 atoms, 6×6×6 k-mesh): 14 s on 16 vCPUs (Intel Xeon).", "Our DFT code, r²SCAN single point with electric field gradients (28 atoms, 5×5×5 k-mesh): 44 s on 4 vCPUs (Intel Xeon).", "Our DFT code, r²SCAN single point (28 atoms, 6×6×6 k-mesh): 35 s on 16 vCPUs (Intel Xeon).", "Together these used 16 vCPU-minutes."]}}